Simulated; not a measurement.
{"formula": "CsTl2Cu2F7", "space_group": "I4/mmm", "property": "electric field gradients and quadrupole couplings", "method": {"name": "r²SCAN+U (U = 3 eV on Cu)", "program": "dft", "known_error": "In our tests on 74 crystals, none a known magnet or with a U, 83 quadrupole couplings lay typically 10% from the measured ones, but small ones can be far off, and in four salts with nearly degenerate d orbitals Fe's Mössbauer splittings were mostly 1.6 to 3 times too large."}, "notes": ["The gradients are for atoms at rest. Vzz is the tensor's principal value of largest size. A coupling is the size of eQVzz/h, for the isotope's tabulated quadrupole moment Q (Stone, IAEA, INDC(NDS)-0833, 2021). A site's number counts its element's sites in the structure's order.", "Spin–orbit coupling is left out, which can move the gradients at and beside Tl. In our tests it moved some heavy elements' by next to nothing, and Bi's in Bi₂Se₃ by over half.", "We haven't compared a gradient at Tl with measurement, so the known error doesn't cover it.", "The gradients are those of the magnetic state, whose order, uneven filling of the orbitals or slight distortion can give a site a gradient or an asymmetry that the structure's symmetry forbids. Where it makes a site's atoms differ, the largest is given. An NQR line leaves out the hyperfine field of that order, which would split it.", "The remaining notes are on the crystal's structure and ground state.", "In our tests on five chlorides and bromides, the gap in r²SCAN with a U was up to 1.5 eV too narrow. We have tested no fluoride, whose gap may be several eV too narrow.", "r²SCAN+U can choose the wrong magnetic order, or give one to a crystal that really has none.", "Where Cu is beyond divalent, the gap and the moments can be false: r²SCAN with a U gave both to LaCuO₃, whose films are paramagnetic metals (Wang et al., arXiv:2504.07369, 2025)."], "caution": "The crystal's structure or ground state is in some doubt; see the notes after the results.", "values": {"sites": {"Cs": {"Vzz_1e21_V_per_m2": -0.81, "asymmetry": 0.0, "isotope": "133Cs", "quadrupole_coupling_size_MHz": 0.067, "highest_NQR_line_MHz": 0.014}, "Tl": {"Vzz_1e21_V_per_m2": -1.18, "asymmetry": 0.0}, "Cu": {"Vzz_1e21_V_per_m2": 28.5, "asymmetry": 0.0, "Vzz_axis": "along c (towards a neighbouring F)", "isotope": "63Cu", "quadrupole_coupling_size_MHz": 152, "highest_NQR_line_MHz": 75.8}, "F1": {"Vzz_1e21_V_per_m2": 14.5, "asymmetry": 0.0}, "F2": {"Vzz_1e21_V_per_m2": 9.92, "asymmetry": 0.0}, "F3": {"Vzz_1e21_V_per_m2": 8.26, "asymmetry": 0.14}}}, "structure": {"cell": {"a": 4.252, "c": 21.452}, "sites": [["Cs", "2a", 0, 0, 0], ["Tl", "4e", 0, 0, 0.183], ["Cu", "4e", 0, 0, 0.4068], ["F", "2b", 0, 0, 0.5], ["F", "4e", 0, 0, 0.32], ["F", "8g", 0, 0.5, 0.0965]], "relaxed_in": "r²SCAN+U (U = 3 eV on Cu)", "starting_structure": "a calculated one from the Alexandria database"}, "ground_state": {"method": "r²SCAN+U", "program": "dft", "energy_above_hull_meV_per_atom": 36, "magnetic_order": "antiferromagnetic"}, "notes_on_the_results": {"notes": ["By Löwdin's projections, Cu's d orbitals hold 9.16 electrons, and dxy + dx²−y² − (dxz + dyz)/2 − dz² is +0.79, with z along the axis of Vzz. These counts move charge from anions to cations, so they compare only between sites with like neighbours, and to about 0.03 electron. A positive imbalance makes Vzz more positive, but uneven p orbitals, which aren't counted, often outweigh it.", "The remaining notes are on the crystal's structure and ground state.", "The electrons with a U may settle in several states, and this is the lowest that a search found in this cell."]}, "run_times": {"this_property": ["r²SCAN+U single point with electric field gradients (24 atoms, 100 k-points, spin-polarised): 50 s on 16 vCPUs (Intel Xeon).", "r²SCAN+U single point (24 atoms, 100 k-points, spin-polarised): 74 s on 16 vCPUs (Intel Xeon).", "Together these used 33 vCPU-minutes."]}}